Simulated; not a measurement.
{"formula": "GdSb", "space_group": "Fm-3m", "property": "band gap", "method": {"name": "HSE06, without phonons or spin–orbit coupling", "program": "dft", "known_error": "In our tests HSE06 closed several narrow gaps, of up to 0.3 eV, and an optical one of 0.75 eV. A zero can also be false where the real crystal has a lower symmetry."}, "notes": ["The run keeps the crystal's symmetry, so it could miss a gap that needs orbitals or charges to order."], "caution": "The crystal's structure or ground state is in some doubt; see the notes after the results.", "values": {"band_gap_eV": 0.0}, "structure": {"cell": {"a": 6.236}, "sites": [["Gd", "4a", 0, 0, 0], ["Sb", "4b", 0.5, 0.5, 0.5]], "relaxed_in": "r²SCAN+rVV10", "starting_structure": "a measured one from the Crystallography Open Database"}, "ground_state": {"method": "r²SCAN+rVV10", "program": "dft", "energy_above_hull_meV_per_atom": 0, "band_gap_eV": 0.0, "band_gap_with_spin_orbit_eV": 0.0, "magnetic_order": "antiferromagnetic"}, "notes_on_the_results": {"notes": ["The remaining notes are on the crystal's structure and ground state.", "r²SCAN+rVV10 can choose the wrong magnetic order in a metal."]}, "run_times": {"this_property": ["HSE06 single point, 2 runs (4 atoms, 108 k-points, spin-polarised): 32 to 36 s each on 16 vCPUs (AMD EPYC).", "PBEsol+U single point, 2 runs (4 atoms, 25 k-points, spin-polarised): 4 to 5 s each on 4 vCPUs (AMD EPYC).", "PBEsol+U search for the lowest filling of the orbitals (4 atoms, 25 k-points, spin-polarised, light settings): 4 s on 4 vCPUs (AMD EPYC).", "Together these used 19 vCPU-minutes."]}}